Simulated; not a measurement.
{"formula": "Mg3Al2Si3O12", "space_group": "Ia-3d", "property": "electric field gradients and quadrupole couplings", "method": {"name": "r²SCAN", "program": "dft", "known_error": "In our tests on 74 crystals, 83 quadrupole couplings of various elements lay typically 10% from the measured ones, and within 25% four times in five, though small ones can be far off."}, "notes": ["The gradients are for atoms at rest. Vzz is the tensor's principal value of largest size. A coupling is the size of eQVzz/h, for the isotope's tabulated quadrupole moment Q (Stone, IAEA, INDC(NDS)-0833, 2021).", "The remaining notes are on the crystal's structure and ground state.", "The gap in r²SCAN is typically 20 to 30% too narrow, by our tests."], "values": {"sites": {"Mg": {"Vzz_1e21_V_per_m2": -1.09, "asymmetry": 0.45, "isotope": "25Mg", "quadrupole_coupling_size_MHz": 5.26, "highest_NQR_line_MHz": 1.52}, "Al": {"Vzz_1e21_V_per_m2": 0.28, "asymmetry": 0.0, "Vzz_axis": "along ⟨111⟩", "isotope": "27Al", "quadrupole_coupling_size_MHz": 0.988, "highest_NQR_line_MHz": 0.296}, "Si": {"Vzz_1e21_V_per_m2": -1.96, "asymmetry": 0.0}, "O": {"Vzz_1e21_V_per_m2": 5.63, "asymmetry": 0.35, "isotope": "17O", "quadrupole_coupling_size_MHz": 3.49, "highest_NQR_line_MHz": 1.02}}}, "structure": {"cell": {"a": 11.449}, "sites": [["Mg", "24c", 0.125, 0, 0.25], ["Al", "16a", 0, 0, 0], ["Si", "24d", 0.375, 0, 0.25], ["O", "96h", 0.033, 0.5506, 0.3467]], "relaxed_in": "r²SCAN", "starting_structure": "a measured one from the Crystallography Open Database"}, "ground_state": {"method": "r²SCAN", "program": "dft", "energy_above_hull_meV_per_atom": 17, "magnetic_order": "none"}, "notes_on_the_results": {"notes": ["Among the atoms of Al, Vzz lies along 4 different directions.", "By Löwdin's projections, Al's p orbital along the axis of Vzz holds 0.46 electrons, and the two across it 0.44 each on average. These counts move charge from anions to cations, so they compare only between sites with like neighbours, and to about 0.03 electron. In our tests an imbalance of under 0.2 electron followed the gradient poorly."]}, "run_times": {"this_property": ["r²SCAN single point with electric field gradients (80 atoms, 4×4×4 k-mesh): 14 s on 16 vCPUs (AMD EPYC).", "r²SCAN single point (80 atoms, 4×4×4 k-mesh): 23 s on 16 vCPUs (AMD EPYC).", "Together these used 9.9 vCPU-minutes."]}}